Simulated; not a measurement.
{"formula": "TaV2Ga2", "space_group": "P4/mbm", "property": "magnetic ground state among collinear orders", "method": {"name": "r²SCAN", "program": "dft", "known_error": "On metals of V to Ni other than oxides and halides in our tests, it told rightly whether a magnet has a net moment or is an antiferromagnet in 82 of 96, made strong magnets' net moments 14% too large on average, and gave moments to 13 of 22 that have no magnetic order. Its competing phases and elements may have used any of our builds. Put on one zero, their energies agreed within 0.13 meV per atom in nine of ten, but about one magnetic run in fifty ended in another state."}, "notes": ["The moments are spins alone, and a site's is that within a sphere whose radius is about 0.4 of its atom's shortest bond.", "The values with spin–orbit coupling rest on a further run, with no atom moved and the spins started along c. All the others leave it out.", "Plain r²SCAN's moments in the antiferromagnetic metals that we tested were about right where the measured ones are large, but 1 to 2 μB too high where those are about 2 μB or less. Plain r²SCAN also gives moments, small or large, to many metals that have no magnetic order."], "caution": "Some of these results are doubtful; see the notes after them.", "values": {"magnetic_order": "antiferromagnetic", "kind_of_order_is_decided_in_this_method": true, "net_moment_μB_per_formula_unit": 0.0, "site_moments_μB": {"V": [0.75, -0.75]}, "with_spin_orbit": {"sizes_of_spin_moments_μB": {"V": 0.72}}, "without_it_on_the_same_k_points": {"sizes_of_spin_moments_μB": {"V": 0.72}}, "list_of_orders": [{"order": "the ground state's order (spins opposed in all of the V–V pairs at 3.35 Å and half at 3.53 Å)", "energy_meV_per_magnetic_atom": -5.7}, {"order": "spins opposed in all of the V–V pairs at 3.35 Å (0.6 μB on only half of the V)", "energy_meV_per_magnetic_atom": -2.9}, {"order": "no moments", "energy_meV_per_magnetic_atom": 0}]}, "structure": {"cell": {"a": 6.789, "c": 3.225}, "sites": [["Ta", "2a", 0, 0, 0], ["V", "4h", 0.1751, 0.6751, 0.5], ["Ga", "4g", 0.3738, 0.8738, 0]], "relaxed_in": "r²SCAN", "starting_structure": "a calculated one from the Alexandria database"}, "ground_state": {"method": "r²SCAN", "program": "dft", "energy_above_hull_meV_per_atom": 68}, "notes_on_the_results": {"notes": ["By their coarse meshes of k-points, the list's energies can be several meV off.", "Spins are parallel out to 3.23 Å, and opposed in all of the V–V pairs at 3.36 Å and in half at 3.54 Å. The spins form alternating (100) layers, 1.0 to 2.4 Å apart. Only some starts reach its moments, and DFT often gives such a metal moments that the real one lacks, so this one's may not be real.", "This is the lowest state found from 14 collinear starts. The list's distances and energies, per V, are from rougher runs with fewer k-points, on the structure relaxed from parallel spins. With the two compared states relaxed and with the full k-points, this state lies 8.3 meV per V below the state without moments."]}}